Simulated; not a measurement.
{"material": "R-3c AlF₃(11-20) on monolayer WSe₂", "what": "A dielectric film's permittivity, and the inverse capacitance of its ideal interface, calculated in r²SCAN+rVV10", "check_against_measurements": "The interface capacitance from this method failed its check against measurements, so it is only an ideal, abrupt interface's and shouldn't be taken for a real device's. On six measured capacitors it did worse than guessing, being about 60 m²/F too low for two of amorphous Al₂O₃, for which sapphire stood in, and from 7 too low to 9 too high for the others. The permittivities were far better than guessing, but also missed the bars that were set beforehand: the static one through a few crystals with soft modes, and the electronic one narrowly.", "cell": {"method": "Both lattices are from r²SCAN+rVV10 in VASP, and the channel is strained to fit the film. This is the pair's smallest fit, whose faces needn't be those that would grow. The learned potential PET-MAD, with D3's dispersion, relaxed 32 placings and chose the endings and how the two lie, on a thicker channel that was then cut to one layer. r²SCAN+rVV10 in our DFT code then relaxed the stack to 0.01 eV/Å, within any symmetry that it nearly had, and with the channel's furthest plane of atoms held where that potential left it. The DFT runs have no spin. It wasn't searched for unstable modes, and nothing tests whether the two would react.", "film": {"bulk_lattice_lengths_A": [4.795, 4.795, 12.48], "atoms": 216, "thickness_between_outer_atoms_A": 21.8, "plane_at_the_interface_before_relaxing": "9 F"}, "channel": {"bulk_lattice_lengths_A": [3.299, 3.299, 13.083], "atoms": 33, "thickness_between_outer_atoms_A": 3.4, "plane_at_the_interface_before_relaxing": "11 Se", "strain_in_the_plane": "+0.9% and −0.9%"}, "shortest_distance_across": "3.12 Å, from the channel's Se to the film's F"}, "warnings": ["The film meets the channel with a bare cut of its crystal, whose atoms lack neighbours. A real, passivated face may lie further off, and each Å of vacuum adds 11.3 m²/F."], "definitions": "The permittivity is along the film's normal. For a film of thickness t, 1/C per area is t/(ε ε₀) plus this one interface's inverse capacitance, and a capacitor's other interface adds its own. t counts from where the film would begin if all its atoms had the density of its middle, and each Å by which that plane is moved into the film adds 11.29/ε m²/F. A negative value only means that the film acts thinner than t. The added oxide thickness is the same quantity in Å of SiO₂. The channel's quantum capacitance is left out, and is a further term in series, which can be far larger. Here t counts from 2.84 Å above the channel's highest atom. Our DFT code's own output counts t from the input's dielectric_boundary, midway between the two sides, so it prints another value.", "with_relaxed_ions": {"method": "r²SCAN+rVV10, on 3×3 k-points with 0.026 eV of Fermi–Dirac smearing. A charged sheet over the film draws in 3×10¹² holes per cm², and the values come from a straight line through the potential's change in the film. The ions relax in its field, at 0 K, with the film free along its normal and in shear but clamped in its plane. Constant forces cancel those that the first relaxation left. Electrons were tried first, with frozen ions, and gave no value.", "program": "Our DFT code (PAW, 500 eV)", "known_error": "The permittivity was a median of 4% from measurements at room temperature, on 39 crystals, but four of the five measured above 30 came out 18 to 110% too high. The inverse capacitance failed its check, and in trials on about 40 stacks a thicker film, a tighter relaxation or an electrode's finer k-mesh moved it by up to 0.8 m²/F, but for one that then fell into another structure.", "warnings": ["Some of these results are doubtful; see the notes after them."], "errors_from_the_lines_bend_and_any_leak_alone": {"permittivity": 0.05, "inverse_capacitance_m2_per_F": 0.3}, "static_permittivity": 4.78, "inverse_interface_capacitance_m2_per_F": 13.0, "added_oxide_thickness_A": 4.5, "notes_on_the_results": {"warnings": ["The gate stack's results may be inaccurate because the permittivity varies by 1.1% near the middle of the film. Use a thicker film of one material."]}}, "with_frozen_ions": {"method": "r²SCAN+rVV10, on 3×3 k-points with 0.026 eV of Fermi–Dirac smearing. A charged sheet over the film draws in 3×10¹² holes per cm², and the values come from a straight line through the potential's change in the film. The ions are frozen. Electrons were tried first, with frozen ions, and gave no value.", "program": "Our DFT code (PAW, 500 eV)", "known_error": "The permittivity was 5% too high on average, against 36 measured crystals. This inverse capacitance wasn't compared with measurements. A k-mesh twice as fine moved it by up to 0.3 m²/F on ten electrodes. VASP repeated it within 0.5 on five of the six stacks that had a value in both codes.", "errors_from_the_lines_bend_and_any_leak_alone": {"permittivity": 0.001, "inverse_capacitance_m2_per_F": 0.05}, "electronic_permittivity": 1.98, "inverse_interface_capacitance_m2_per_F": 16.7, "added_oxide_thickness_A": 5.8}, "bulk_crystal": {"method": "The dielectric response of the film's bulk crystal in r²SCAN+rVV10, along the film's normal, at 0 K and in a fixed cell", "program": "our DFT code", "known_error": "Against measurements, the electronic value was 5% too high on average (41 crystals). The static one was a median of 5% off (43), but up to 60% too high where a mode is soft, and over three times too high in rutile.", "pressure_at_this_lattice_GPa": 0.3, "static_permittivity": 4.74, "electronic_permittivity": 1.98}, "structure": {"about": "As relaxed above. The first 216 atoms are the film's.", "cell_in_the_plane_A": [[5.392, 6.914], [-9.598, 6.914]], "symbols": "F F F Al Al F F F F F F Al Al F F F F F F Al Al F F F F F F Al Al F F F F F F Al Al F F F F F F Al Al F F F F F F Al Al F F F F F F Al Al F F F F F F Al Al F F F F F F Al Al F F F F F F Al Al F F F F F F Al Al F F F F F F Al Al F F F F F F Al Al F F F F F F Al Al F F F F F F Al Al F F F F F F Al Al F F F F F F Al Al F F F F F F Al Al F F F F F F Al Al F F F F F F Al Al F F F F F F Al Al F F F F F F Al Al F F F F F F Al Al F F F F F F Al Al F F F F F F Al Al F F F F F F Al Al F F F Se W Se Se W Se Se W Se Se W Se Se W Se Se W Se Se W Se Se W Se Se W Se Se W Se Se W Se", "positions_A": "-3.41 13.24 33.85; -0.34 10.82 33.85; 0.44 8.57 32.97; 0.47 10.32 32.51; 0.39 6.83 32.51; -4.76 5.12 31.88; -1.18 7.14 31.73; -2.94 10.01 31.72; -0.52 9.93 31.10; -3.61 7.22 31.11; -7.26 5.12 30.65; -2.13 6.84 30.20; -2.00 10.31 30.19; -2.06 8.57 29.73; -3.49 10.64 29.26; -5.64 6.51 29.27; -8.14 6.50 28.73; -0.99 10.65 28.73; 0.43 8.57 28.28; -4.88 3.39 27.80; 0.35 6.85 27.80; -4.76 5.12 27.32; -1.14 7.19 26.85; -2.99 9.96 26.85; -0.48 9.95 26.34; -3.64 7.20 26.34; -7.26 5.12 25.89; -2.16 6.84 25.40; -1.97 10.30 25.40; -2.06 8.57 24.91; -3.45 10.66 24.44; -5.67 6.49 24.44; -8.17 6.49 23.95; -0.95 10.65 23.95; 0.44 8.57 23.49; -4.86 3.39 23.00; 0.34 6.84 23.00; -4.76 5.12 22.50; -1.15 7.20 22.04; -2.98 9.95 22.05; -0.48 9.95 21.55; -3.65 7.20 21.55; -7.26 5.11 21.09; -2.17 6.84 20.59; -1.96 10.30 20.60; -2.06 8.57 20.11; -3.45 10.66 19.66; -5.68 6.48 19.65; -8.18 6.50 19.15; -0.94 10.65 19.15; 0.44 8.57 18.67; -4.84 3.39 18.20; 0.32 6.84 18.19; -4.76 5.12 17.71; -1.18 7.19 17.25; -2.94 9.94 17.29; -0.43 9.96 16.73; -3.69 7.18 16.73; -7.26 5.11 16.32; -2.20 6.86 15.79; -1.93 10.30 15.83; -2.07 8.58 15.34; -3.43 10.71 14.97; -5.70 6.43 14.95; -8.13 6.52 14.29; -1.00 10.62 14.29; 0.42 8.59 14.09; -4.35 10.26 13.54; -4.76 6.87 13.53; -4.32 11.98 13.00; -0.46 7.36 12.10; -3.33 9.71 12.37; 1.19 6.32 33.85; -5.33 10.83 33.85; -4.56 8.57 32.97; -4.52 10.32 32.51; -4.60 6.83 32.51; -4.36 12.03 31.88; -6.18 7.14 31.73; 1.66 3.09 31.72; -5.51 9.93 31.10; -8.61 7.22 31.11; 2.74 5.12 30.65; -7.13 6.84 30.20; 2.60 3.39 30.19; -7.06 8.57 29.73; 1.11 3.72 29.26; 4.36 6.51 29.26; 1.85 6.50 28.73; -5.98 10.65 28.73; -4.56 8.57 28.28; -4.48 10.30 27.80; -4.64 6.85 27.80; -4.36 12.03 27.32; -6.14 7.19 26.85; 1.61 3.04 26.85; -5.48 9.95 26.34; -8.64 7.20 26.34; 2.73 5.12 25.89; -7.15 6.84 25.40; 2.63 3.39 25.40; -7.06 8.57 24.91; 1.15 3.74 24.44; 4.32 6.49 24.44; 1.82 6.49 23.95; -5.95 10.65 23.95; -4.56 8.57 23.49; -4.46 10.30 23.00; -4.66 6.84 23.00; -4.37 12.03 22.51; -6.15 7.20 22.04; 1.62 3.03 22.04; -5.48 9.95 21.55; -8.65 7.20 21.55; 2.73 5.11 21.08; -7.17 6.84 20.60; 2.64 3.38 20.59; -7.06 8.57 20.11; 1.15 3.73 19.64; 4.31 6.49 19.65; 1.81 6.50 19.14; -5.94 10.65 19.15; -4.56 8.57 18.68; -4.45 10.30 18.20; -4.68 6.84 18.20; -4.36 12.02 17.71; -6.19 7.20 17.28; 1.65 3.04 17.24; -5.44 9.96 16.73; -8.69 7.18 16.73; 2.72 5.10 16.25; -7.20 6.84 15.82; -6.92 10.28 15.78; -7.05 8.55 15.34; 1.21 3.73 14.84; 4.29 6.44 14.89; 1.86 6.56 14.26; -5.96 10.58 14.26; -4.56 8.57 14.19; 0.17 3.36 13.46; -4.32 13.73 13.48; 0.24 5.11 13.03; -5.72 7.46 12.32; 0.85 2.86 12.05; -3.81 6.32 33.85; -0.73 3.91 33.84; 0.04 1.66 32.97; 0.08 3.41 32.51; -9.60 6.83 32.51; 0.24 5.12 31.88; 3.81 7.14 31.72; -3.34 3.09 31.72; -0.91 3.01 31.10; 1.39 7.22 31.11; -2.26 5.12 30.65; 2.87 6.84 30.20; -2.39 3.39 30.19; 2.93 8.57 29.72; -3.88 3.72 29.26; -0.64 6.51 29.26; -3.14 6.50 28.73; -1.38 3.73 28.73; 0.04 1.66 28.28; 0.12 3.39 27.80; -0.04 -0.07 27.80; 0.24 5.12 27.32; 3.86 7.19 26.85; -3.38 3.04 26.85; -0.88 3.03 26.34; 1.35 7.20 26.34; -2.26 5.12 25.89; 2.84 6.84 25.40; -2.37 3.39 25.40; -2.46 1.66 24.91; -3.85 3.74 24.44; -0.68 6.49 24.44; -3.17 6.49 23.95; -1.35 3.74 23.95; 0.04 1.66 23.49; 0.14 3.39 23.00; -0.06 -0.07 23.00; 0.24 5.12 22.51; 3.84 7.19 22.04; -3.37 3.04 22.04; -0.87 3.03 21.55; 1.34 7.20 21.55; -2.26 5.11 21.08; 2.83 6.84 20.59; -2.35 3.39 20.59; -2.46 1.66 20.10; -3.84 3.74 19.65; -0.68 6.49 19.64; -3.18 6.50 19.15; -1.34 3.73 19.14; 0.03 1.66 18.66; 0.15 3.38 18.19; -0.08 -0.08 18.20; 0.24 5.11 17.70; 3.81 7.18 17.26; -3.34 3.05 17.25; -0.84 3.06 16.72; 1.31 7.17 16.72; -2.26 5.12 16.25; 2.81 6.84 15.79; -2.34 3.38 15.79; -2.46 1.65 15.34; -3.82 3.77 14.87; -0.73 6.49 14.86; -3.16 6.55 14.26; -1.39 3.67 14.26; 0.06 1.63 14.07; -4.83 3.39 13.47; 0.29 6.87 13.47; -4.80 5.15 12.99; 4.37 7.28 12.19; 1.38 9.81 12.14; -7.29 9.29 6.01; -6.94 7.41 7.67; -7.27 9.29 9.34; 0.19 4.90 6.01; 0.53 3.01 7.68; 0.18 4.89 9.35; -1.94 7.41 6.01; -1.60 5.53 7.68; -1.95 7.41 9.34; -8.37 6.14 6.02; -2.64 11.18 7.68; -8.37 6.15 9.35; -0.90 1.75 6.02; 4.83 6.78 7.69; -0.90 1.76 9.35; -3.03 4.26 6.01; -2.68 2.38 7.68; -3.02 4.27 9.34; -5.16 6.77 6.00; -4.81 4.89 7.67; -5.15 6.77 9.33; -4.06 9.92 6.00; -3.73 8.04 7.67; -4.08 9.91 9.33; 3.40 5.52 6.02; -5.85 10.55 7.67; 3.40 5.51 9.35; 1.28 8.03 6.02; 1.62 6.15 7.68; 1.28 8.03 9.35; -0.86 10.54 6.01; -0.51 8.66 7.69; -0.85 10.55 9.35"}, "run_times": ["structure search with the learned potential PET-MAD and D3 (282 atoms): 1,057 s on 16 vCPUs (AMD EPYC).", "r²SCAN+rVV10 relaxation of the stack in our DFT code (249 atoms): 660 s on 32 vCPUs (AMD EPYC).", "r²SCAN+rVV10 gating of the stack with frozen ions in our DFT code, 2 runs (249 atoms): 686 to 808 s each on 32 vCPUs (AMD EPYC).", "r²SCAN+rVV10 gating of the stack with relaxed ions in our DFT code (249 atoms): 4,191 s on 60 vCPUs (Intel Xeon).", "r²SCAN+rVV10 dielectric response of the bulk crystal in our DFT code (8 atoms): 24 s on 16 vCPUs (AMD EPYC)."]}